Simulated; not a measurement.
{"formula": "Ca3Au2Al7", "space_group": "R-3m", "property": "orbital make-up of the electronic states", "method": {"name": "r²SCAN, with Löwdin's projections of the states", "program": "our DFT code", "known_error": "In our tests on 61 crystals, our DFT code and VASP agreed within 0.05 eV on a centre and 1 point on a share nine times in ten, but another choice of orbitals often changes a share by 10 to 60% of itself, and typically moves a centre by 0.1 eV, or by 0.3 for an early metal's d and 0.7 for a metal's p."}, "notes": ["Our DFT code projects the states on free atoms' orbitals, made orthogonal by Löwdin's method, and our own script averages over energy, so counts and shares are approximate.", "A shell's centre is the mean energy of the middle 80% of its filled states, over all its element's atoms, and its marks are the means around their 10% and 90% points. Its count includes its share of the bonds, so a formally empty shell has one too.", "Energies are from the Fermi level, and states are counted down to −12 eV, or −17 for Al 3p. A shell may have gaps between its marks, so its centre is a mean and needn't be a level. Weight in a distant band can pull a mark far out, and the centre too.", "Densities of states are of both spins, and are converged to about 5%, except beside narrow peaks and in dips. Those at the Fermi level are averaged over about 0.1 eV, so beside a steep edge they take in its tail.", "The rest of the states lies in shells that aren't named, such as most elements' outer s, or in no orbital, as between the atoms. Most metals' empty p shells aren't projected on, so their neighbours' counts and shares take in part of that weight.", "The empty d shell of Ca is projected on for the shares, and not for the counts.", "The d shell of Ca is wide enough to take in part of the neighbours' states, so its weight at the Fermi level can be too high.", "These states are calculated without spin–orbit coupling, which would split Au 5d."], "values": {"filled_shells": {"Au 5d": {"electrons_per_atom": 9.6, "centre_eV": -5.59, "lower_mark_eV": -6.8, "upper_mark_eV": -4.0}, "Al 3p": {"electrons_per_atom": 2.6, "centre_eV": -3.13, "lower_mark_eV": -7.4, "upper_mark_eV": -0.6}}, "states_at_the_fermi_level_per_eV_per_atom": 0.38, "mean_states_per_eV_per_atom_in_ranges_from_the_fermi_level": {"−1.5 to 0 eV": 0.42, "−0.3 to 0 eV": 0.38, "0 to 0.3 eV": 0.34, "0 to 1.5 eV": 0.32}, "shares_at_the_fermi_level_percent": {"Al 3p": 51, "Ca 3d": 27, "Au 5d": 3, "the rest": 19}, "states_at_the_fermi_level_per_eV_per_atom_of_its_element": {"Ca 3d": 0.41, "Au 5d": 0.073, "Al 3p": 0.33}}, "structure": {"cell": {"a": 5.617, "c": 26.431}, "sites": [["Ca", "3a", 0, 0, 0], ["Ca", "6c", 0, 0, 0.1438], ["Au", "6c", 0, 0, 0.3359], ["Al", "3b", 0, 0, 0.5], ["Al", "18h", 0.1635, 0.8365, 0.2526]], "relaxed_in": "r²SCAN", "starting_structure": "a calculated one from the Alexandria database"}, "ground_state": {"method": "r²SCAN", "program": "our DFT code", "energy_above_hull_meV_per_atom": 41, "magnetic_order": "none"}, "notes_on_the_results": {"notes": ["Within 1.5 eV of the Fermi level the density of states, per eV and atom and averaged over about 0.1 eV, is highest (0.45) at −1.40 eV. Within 1.5 eV of the Fermi level it is lowest (0.27) at +0.90 eV."]}, "run_times": {"this_property": ["Our DFT code, r²SCAN single point with density of states, 2 runs (12 atoms, 8×8×8 k-mesh, 14×14×14 k-mesh for the density of states): 28 s each on 16 vCPUs (AMD EPYC).", "Of these, the runs added for the analysis of the shells (methods run: r²SCAN) used 7.5 vCPU-minutes.", "Of these, the runs added for the analysis of the Fermi level (methods run: r²SCAN) used 7.5 vCPU-minutes.", "A calculation may also rest on runs that weren't added for it."]}}